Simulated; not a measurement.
{"material": "amorphous Al₂Zn₂O₅ on monolayer MoS₂", "family": "amorphous insulators on monolayer channels", "design": {"channel": "MoS2", "host": "Zn", "guest": "Al", "share": 0.5, "nitrogen": 0}, "what": "one cell of amorphous Al₂Zn₂O₅", "formula": "Al30Zn30O75", "method": "Quenched from the melt with the learned potential PET-MAD, which also gave the vibrations, and relaxed with its cell in r²SCAN (our DFT code). The gap with vibrations is from one snapshot, so its difference from the gap at rest is noisy. A gap is at Γ. It passes over one filled level for every 20 anions, and up to as many empty ones that are spread over fewer than ten atoms. The optical permittivity is from r²SCAN in VASP.", "check_against_measurements": {"summary": "This method failed its check, against 20 barriers for holes by photoemission on MoS₂ and WS₂ of one or more layers. A change of insulator was 1.31 eV off (root mean square), where 0.5 was allowed and predicting no change gives 1.28. The values were 1.0 eV off, and the worst, one each of TiO₂ and ZnO, 2.5 eV. Three changes of channel on silica were 0.95 eV off, against 0.57. Six conduction edges by internal photoemission were from 0.4 eV too low to 1.4 eV too high. These figures are from before hydrogen was tethered to the anions in the melt. The channel's gap, which the barrier for electrons subtracts, is unchecked, as are the density, the permittivity and the bonds.", "properties": {}}, "caveats": ["By our own rule, a cell is partly crystallised if its cations' strongest Bragg peak is over half a perfect crystal's. Glassy ones have 0.15 to 0.4 of it, and some lie between.", "The hybrid's gaps of these glasses can miss those of real films by about 2 eV either way. Silica's is 9.9 eV against a measured 8.9 (Afanas'ev and Stesmans, 2000)."], "quench_ps": 14.7, "partly_crystallised": false, "density_g_cm3": 3.746, "optical_permittivity_zz": 2.997, "gap_ev": {"r2scan": 2.68, "hse06": 3.897, "dielectric_dependent_pbe0": 5.467, "dielectric_dependent_pbe0_with_vibrations": 5.073}, "cations": {"Al": {"anions_around": 4.133, "median_bond_angstrom": 1.773}, "Zn": {"anions_around": 3.833, "median_bond_angstrom": 1.977}}, "largest_force_left_ev_angstrom": 0.034, "structure_from_learned_potential": {"lattice_angstrom": [[12.061, 0.0, 0.0], [0.0, 12.061, 0.0], [0.0, 0.0, 12.061]], "sites_fractional": [["Zn", 0.6403, 0.8701, 0.5158], ["O", 0.1377, 0.9867, 0.8845], ["O", 0.9297, 0.7659, 0.1163], ["Zn", 0.961, 0.9441, 0.3591], ["Al", 0.545, 0.2532, 0.7906], ["O", 0.3346, 0.7016, 0.6598], ["O", 0.8227, 0.2388, 0.2978], ["O", 0.0381, 0.9403, 0.5062], ["O", 0.3048, 0.5847, 0.1359], ["O", 0.7978, 0.3642, 0.5418], ["Zn", 0.9227, 0.0532, 0.543], ["O", 0.1478, 0.0935, 0.6614], ["Zn", 0.3713, 0.1326, 0.9354], ["Al", 0.9558, 0.2124, 0.3389], ["Al", 0.7731, 0.4967, 0.5818], ["O", 0.464, 0.1874, 0.0702], ["Zn", 0.5627, 0.4351, 0.4888], ["Zn", 0.9269, 0.6009, 0.1939], ["Zn", 0.4347, 0.6647, 0.5372], ["O", 0.8258, 0.5824, 0.474], ["Zn", 0.8528, 0.105, 0.9699], ["Zn", 0.5752, 0.4799, 0.7643], ["O", 0.1356, 0.3868, 0.0823], ["O", 0.1515, 0.709, 0.124], ["Zn", 0.3105, 0.417, 0.1384], ["Al", 0.9942, 0.0509, 0.1483], ["O", 0.5523, 0.5899, 0.141], ["Al", 0.7284, 0.6146, 0.3709], ["Zn", 0.5905, 0.0199, 0.8855], ["O", 0.5821, 0.5993, 0.8654], ["Al", 0.0144, 0.8518, 0.6208], ["O", 0.2628, 0.7116, 0.3229], ["O", 0.7778, 0.6115, 0.2352], ["O", 0.455, 0.3628, 0.7406], ["O", 0.9945, 0.3583, 0.6654], ["Al", 0.7369, 0.2421, 0.1839], ["O", 0.8473, 0.5371, 0.706], ["Zn", 0.4127, 0.6867, 0.1992], ["O", 0.3883, 0.7294, 0.0031], ["O", 0.511, 0.9572, 0.0123], ["O", 0.0896, 0.9453, 0.1073], ["Al", 0.1106, 0.4438, 0.6239], ["O", 0.4299, 0.0917, 0.2734], ["O", 0.4062, 0.4362, 0.9962], ["O", 0.8272, 0.0107, 0.411], ["O", 0.2638, 0.2546, 0.1953], ["O", 0.0521, 0.5745, 0.2867], ["O", 0.8133, 0.3301, 0.8133], ["Zn", 0.8054, 0.8674, 0.0996], ["Al", 0.9065, 0.2822, 0.5719], ["Zn", 0.685, 0.6781, 0.1219], ["O", 0.6732, 0.8349, 0.1714], ["O", 0.8336, 0.16, 0.6298], ["Zn", 0.4807, 0.5802, 0.9915], ["Al", 0.1251, 0.2694, 0.1607], ["Al", 0.4414, 0.8514, 0.9381], ["O", 0.8025, 0.2324, 0.0543], ["Al", 0.7994, 0.1836, 0.7751], ["Al", 0.5784, 0.4683, 0.226], ["Zn", 0.3414, 0.3687, 0.8726], ["O", 0.7543, 0.7607, 0.7544], ["O", 0.007, 0.0863, 0.2843], ["O", 0.1803, 0.552, 0.947], ["Zn", 0.7438, 0.3353, 0.9576], ["O", 0.1318, 0.5801, 0.6931], ["O", 0.2261, 0.3604, 0.6428], ["O", 0.682, 0.982, 0.6199], ["Al", 0.8734, 0.6812, 0.7266], ["Al", 0.1953, 0.7018, 0.6324], ["O", 0.0498, 0.3159, 0.2845], ["O", 0.6523, 0.3625, 0.1528], ["O", 0.0215, 0.4687, 0.8555], ["Al", 0.6859, 0.1263, 0.5918], ["Al", 0.2451, 0.6692, 0.0147], ["O", 0.6733, 0.7457, 0.4035], ["Al", 0.0601, 0.8125, 0.1579], ["Al", 0.0646, 0.4722, 0.996], ["O", 0.0596, 0.8326, 0.3035], ["O", 0.9336, 0.947, 0.6974], ["O", 0.4118, 0.5176, 0.5032], ["O", 0.4861, 0.1275, 0.8288], ["O", 0.9685, 0.6862, 0.8365], ["O", 0.6258, 0.5075, 0.3594], ["Zn", 0.7781, 0.9271, 0.7378], ["Zn", 0.9855, 0.6241, 0.4864], ["O", 0.937, 0.7312, 0.6077], ["Zn", 0.4334, 0.8233, 0.7068], ["O", 0.9822, 0.2036, 0.4799], ["Al", 0.2015, 0.8674, 0.8272], ["Al", 0.9156, 0.4217, 0.7725], ["O", 0.7404, 0.0548, 0.8478], ["Zn", 0.4905, 0.1822, 0.3867], ["Zn", 0.409, 0.8757, 0.4066], ["Zn", 0.898, 0.6756, 0.9796], ["O", 0.4497, 0.3118, 0.4678], ["Al", 0.6565, 0.7255, 0.8585], ["O", 0.5986, 0.3392, 0.8984], ["O", 0.2637, 0.2358, 0.8663], ["Al", 0.0927, 0.4448, 0.3474], ["Al", 0.0997, 0.6151, 0.8372], ["O", 0.2924, 0.0613, 0.0603], ["Al", 0.1748, 0.8018, 0.3928], ["Zn", 0.5235, 0.3307, 0.0484], ["Al", 0.1586, 0.0402, 0.0176], ["O", 0.9473, 0.5379, 0.0495], ["O", 0.1811, 0.7397, 0.8917], ["O", 0.7423, 0.7291, 0.9787], ["O", 0.3456, 0.8927, 0.8316], ["Al", 0.7036, 0.0689, 0.356], ["O", 0.4482, 0.4055, 0.2348], ["Zn", 0.3757, 0.3853, 0.5989], ["O", 0.2295, 0.4718, 0.3077], ["Al", 0.6135, 0.8307, 0.2998], ["O", 0.4858, 0.8174, 0.5485], ["O", 0.654, 0.2097, 0.7068], ["O", 0.6386, 0.1553, 0.4586], ["O", 0.1264, 0.7203, 0.5052], ["O", 0.1439, 0.831, 0.6938], ["Zn", 0.5447, 0.0463, 0.1432], ["O", 0.0663, 0.4745, 0.4883], ["O", 0.4727, 0.8001, 0.284], ["O", 0.8703, 0.0089, 0.0917], ["Al", 0.1972, 0.6113, 0.2406], ["O", 0.6315, 0.5052, 0.6168], ["O", 0.6087, 0.955, 0.3732], ["Al", 0.3552, 0.1503, 0.1634], ["Zn", 0.1866, 0.0067, 0.5424], ["Zn", 0.3687, 0.4267, 0.3708], ["O", 0.5501, 0.8261, 0.8376], ["O", 0.26, 0.9137, 0.4423], ["Zn", 0.2097, 0.2212, 0.7211], ["Zn", 0.0344, 0.0547, 0.7742], ["O", 0.0751, 0.1533, 0.0786], ["O", 0.931, 0.1509, 0.8397], ["O", 0.6652, 0.1162, 0.2198]]}, "structure_after_r2scan": {"lattice_angstrom": [[12.219, -0.145, -0.35], [-0.145, 11.912, -0.14], [-0.35, -0.14, 12.105]], "sites_fractional": [["Zn", 0.6242, 0.8664, 0.5113], ["O", 0.1373, 0.9879, 0.8874], ["O", 0.9312, 0.7626, 0.1183], ["Zn", 0.9575, 0.9472, 0.3579], ["Al", 0.5477, 0.2467, 0.7834], ["O", 0.3273, 0.699, 0.6606], ["O", 0.8395, 0.2627, 0.2896], ["O", 0.033, 0.9346, 0.5086], ["O", 0.3065, 0.5892, 0.1434], ["O", 0.7939, 0.3618, 0.5435], ["Zn", 0.9255, 0.0543, 0.546], ["O", 0.1321, 0.0955, 0.6629], ["Zn", 0.3726, 0.1238, 0.9277], ["Al", 0.9635, 0.2186, 0.3396], ["Al", 0.7687, 0.4952, 0.5823], ["O", 0.4629, 0.1922, 0.0631], ["Zn", 0.5557, 0.4381, 0.4818], ["Zn", 0.9279, 0.5989, 0.1983], ["Zn", 0.4188, 0.6587, 0.5387], ["O", 0.821, 0.5813, 0.479], ["Zn", 0.852, 0.104, 0.9727], ["Zn", 0.5797, 0.474, 0.7569], ["O", 0.1386, 0.3883, 0.086], ["O", 0.1632, 0.7211, 0.1338], ["Zn", 0.312, 0.4212, 0.121], ["Al", 0.9981, 0.0511, 0.1503], ["O", 0.5585, 0.5836, 0.131], ["Al", 0.7272, 0.6149, 0.3713], ["Zn", 0.5935, 0.0183, 0.8822], ["O", 0.581, 0.5987, 0.8568], ["Al", 0.0103, 0.8534, 0.6253], ["O", 0.2593, 0.7223, 0.3468], ["O", 0.7833, 0.6112, 0.2417], ["O", 0.4575, 0.3537, 0.7292], ["O", 0.9934, 0.3614, 0.6671], ["Al", 0.7423, 0.2474, 0.1831], ["O", 0.8451, 0.5374, 0.7091], ["Zn", 0.4356, 0.6788, 0.1797], ["O", 0.3938, 0.7278, 0.004], ["O", 0.5182, 0.9609, 0.0101], ["O", 0.0899, 0.9462, 0.1093], ["Al", 0.1087, 0.4449, 0.6264], ["O", 0.4396, 0.0936, 0.2605], ["O", 0.4057, 0.4379, 0.9848], ["O", 0.8301, 0.0163, 0.4084], ["O", 0.2712, 0.257, 0.1975], ["O", 0.0621, 0.5775, 0.2815], ["O", 0.8154, 0.3308, 0.8145], ["Zn", 0.8041, 0.8636, 0.1027], ["Al", 0.9028, 0.2821, 0.5704], ["Zn", 0.6931, 0.672, 0.1223], ["O", 0.6752, 0.8291, 0.1739], ["O", 0.8342, 0.1603, 0.6314], ["Zn", 0.4842, 0.5795, 0.9756], ["Al", 0.1325, 0.2729, 0.1676], ["Al", 0.4455, 0.8508, 0.9375], ["O", 0.7957, 0.2313, 0.0517], ["Al", 0.8013, 0.1825, 0.7762], ["Al", 0.5777, 0.4643, 0.2214], ["Zn", 0.3527, 0.3637, 0.8536], ["O", 0.7532, 0.761, 0.7583], ["O", 0.0081, 0.0887, 0.287], ["O", 0.1724, 0.5593, 0.9618], ["Zn", 0.7488, 0.3394, 0.9548], ["O", 0.1262, 0.5817, 0.7014], ["O", 0.2263, 0.3658, 0.6458], ["O", 0.6803, 0.9796, 0.6146], ["Al", 0.8713, 0.6839, 0.7332], ["Al", 0.1877, 0.7022, 0.6393], ["O", 0.0652, 0.3162, 0.2909], ["O", 0.6516, 0.3621, 0.1505], ["O", 0.02, 0.4714, 0.8604], ["Al", 0.6879, 0.1247, 0.5888], ["Al", 0.2469, 0.6765, 0.0236], ["O", 0.6679, 0.7438, 0.401], ["Al", 0.0622, 0.8134, 0.1614], ["Al", 0.0612, 0.4734, 0.003], ["O", 0.0551, 0.8362, 0.3054], ["O", 0.9305, 0.9496, 0.6962], ["O", 0.4094, 0.5103, 0.5], ["O", 0.4872, 0.123, 0.8252], ["O", 0.9684, 0.6898, 0.8455], ["O", 0.6243, 0.5057, 0.3566], ["Zn", 0.7779, 0.927, 0.734], ["Zn", 0.977, 0.6203, 0.4986], ["O", 0.933, 0.7302, 0.6174], ["Zn", 0.429, 0.8239, 0.7048], ["O", 0.98, 0.2068, 0.4825], ["Al", 0.2032, 0.8711, 0.8323], ["Al", 0.9151, 0.4225, 0.7721], ["O", 0.7407, 0.0527, 0.8452], ["Zn", 0.498, 0.1773, 0.383], ["Zn", 0.3816, 0.8405, 0.3967], ["Zn", 0.8969, 0.6707, 0.9819], ["O", 0.4464, 0.3047, 0.4607], ["Al", 0.6566, 0.7268, 0.8568], ["O", 0.6023, 0.342, 0.8911], ["O", 0.2693, 0.2321, 0.8617], ["Al", 0.1005, 0.4531, 0.351], ["Al", 0.0964, 0.6168, 0.8457], ["O", 0.2941, 0.0613, 0.0557], ["Al", 0.1599, 0.8053, 0.4066], ["Zn", 0.5276, 0.3325, 0.035], ["Al", 0.1575, 0.0409, 0.0227], ["O", 0.9414, 0.5304, 0.0522], ["O", 0.185, 0.744, 0.8975], ["O", 0.7429, 0.727, 0.9808], ["O", 0.3468, 0.8946, 0.8329], ["Al", 0.7041, 0.0661, 0.3555], ["O", 0.4462, 0.4075, 0.2248], ["Zn", 0.3704, 0.3792, 0.5882], ["O", 0.2348, 0.4815, 0.3178], ["Al", 0.6097, 0.8292, 0.2961], ["O", 0.4758, 0.8112, 0.5469], ["O", 0.6551, 0.2048, 0.7051], ["O", 0.6452, 0.1578, 0.4548], ["O", 0.1145, 0.7177, 0.5116], ["O", 0.1414, 0.8335, 0.6987], ["Zn", 0.5464, 0.0537, 0.1416], ["O", 0.0651, 0.4764, 0.4895], ["O", 0.4693, 0.7963, 0.2779], ["O", 0.8728, 0.0057, 0.0916], ["Al", 0.2076, 0.6184, 0.249], ["O", 0.6313, 0.5029, 0.614], ["O", 0.6099, 0.9549, 0.3691], ["Al", 0.3605, 0.1569, 0.1562], ["Zn", 0.1827, 0.0068, 0.5521], ["Zn", 0.3677, 0.4113, 0.3573], ["O", 0.5493, 0.8258, 0.8378], ["O", 0.2539, 0.9151, 0.4567], ["Zn", 0.2022, 0.2247, 0.7192], ["Zn", 0.0312, 0.0583, 0.7819], ["O", 0.0781, 0.1538, 0.0839], ["O", 0.9303, 0.1515, 0.8476], ["O", 0.6742, 0.1201, 0.2213]]}, "run_times": ["r²SCAN and HSE06 on the channel in our DFT code, 2 runs (3 to 12 atoms): 8 to 30 s each on 16 vCPUs (AMD EPYC, Intel Xeon).", "melt, quench and vibrations of the glass with PET-MAD, 6 runs (135 atoms): 1,698 to 4,208 s each on 4 vCPUs (AMD EPYC, Intel Xeon).", "r²SCAN relaxation of the glass in our DFT code, 6 runs (135 atoms): 118 to 865 s each on 16 vCPUs (AMD EPYC, Intel Xeon).", "levels of the glass in our DFT code, once with HSE06 and twice with dielectric-dependent PBE0, 6 runs (135 atoms): 339 to 530 s each on 16 vCPUs (AMD EPYC).", "melt and quench of the film with PET-MAD, 16 runs (156 atoms): 2,722 to 3,542 s each on 4 vCPUs (AMD EPYC).", "relaxation of the sheet on the film with PET-MAD and D3, 16 runs (192 atoms): 444 to 958 s each on 4 vCPUs (AMD EPYC).", "r²SCAN+rVV10 relaxation of the stack in our DFT code, 16 runs (192 atoms): 67 to 152 s each on 16 vCPUs (AMD EPYC, Intel Xeon)."]}